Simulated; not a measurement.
{"material": "amorphous Al₅₅Si₄₅ oxynitride with 6% N", "family": "silicate glasses and oxynitrides", "design": {"base": "Al", "second": "Si", "second_percent": 45, "third": null, "third_percent": 0, "fourth": null, "fourth_percent": 0, "nitrogen": 6}, "nominal_atomic_percent": {"Al": 20.56, "N": 3.76, "O": 58.86, "Si": 16.82}, "method": "One cell of this glass, which learned potentials quenched from the melt and DFT then relaxed. One cell's values scatter about the glass's. Springs kept the hot anions from pairing. So fast a quench leaves more disorder than a real glass has, and the composition may really crystallise or unmix. VASP then calculated the cells in r²SCAN+rVV10 at one k-point, without spin. A learned potential proposes how the ions follow a strain or a field, and directions in which it slides are pinned. That can leave one cell's modulus a fifth too high. The moduli are Voigt's averages, an upper bound. Neighbours are counted within 1.32 times the cation's usual distance to its three nearest anions, and their means are over the cations. The mean bond length averages each kind of bond's median. The formation energy is from the elements' crystals and molecules, with no correction. The electrons' responses are plain r²SCAN's. The spectrum is of independent electrons on a finer mesh, with the empty bands raised by HSE06's shift. Tauc's line is fitted where α is 30,000 to 200,000 per cm, and no gap is given where it ends well below the cells' lowest transitions. The index is at 633 nm, from ε∞ in a finite field, with that spectrum's dispersion.", "check_against_measurements": {"summary": "Against measurements on dense films and bulk glasses of oxides and oxynitrides, this method's mean error, and its root-mean-square error in a change, were: density 1% low and 5% (45 cases); Young's modulus 18% low and 21% (29 cases); index 1% high and 3% (34 cases); dielectric constant κ 3% low and 37% (76 cases); Tauc gap 13% low and 23% (31 cases, and 1 with no value). Over amorphous materials of all sorts, they were 1% high and 2% for 50 bond lengths, and 1% high and 13% for 53 coordination numbers. No formation energy or thermal conductivity was compared.", "properties": {"density": {"bar": "met", "least_change_taken_as_resolved": "12%"}, "Young's modulus": {"bar": "missed, with an error in a change of 21% (23% among films), against a bar of 11% and 64% for predicting no change", "least_change_taken_as_resolved": "26%"}, "refractive index": {"bar": "missed, with an error in a change of 4.1% among films, against a bar of 3.5% and 19% for predicting no change", "least_change_taken_as_resolved": "7%"}, "dielectric constant κ": {"bar": "missed, with an error in a change of 37% (45% among films), against a bar of 15% and 90% for predicting no change", "least_change_taken_as_resolved": "45%"}, "Tauc gap": {"bar": "missed, with an error in a change of 23%, against a bar of 9% and 39% for predicting no change", "least_change_taken_as_resolved": "26%"}, "mean bond length": {"bar": "missed, with an error in a change of 2.7% among films, against a bar of 2% and 22% for predicting no change", "least_change_taken_as_resolved": "4%"}, "mean coordination number": {"bar": "missed, with an error in a change of 13% (15% among films), against a bar of 10% and 69% for predicting no change", "least_change_taken_as_resolved": "17%"}}}, "atoms_in_the_cell": {"Al": 22, "N": 4, "O": 61, "Si": 17}, "density_g_per_cm3": 2.65, "youngs_modulus_gpa": 86.514, "mean_coordination": 4.128, "mean_bond_length_angstrom": 1.728, "formation_energy_ev_per_atom": -2.923, "static_dielectric_constant": 6.453, "refractive_index": 1.594, "tauc_gap_ev": 5.727, "bulk_modulus_gpa": 65.714, "shear_modulus_gpa": 33.779, "electronic_dielectric_constant": 2.504, "hse06_gap_between_levels_at_gamma_ev": 5.234, "failures": [], "structure_from_the_learned_potential": {"cubic_cell_side_angstrom": 10.982, "positions_angstrom": {"Al": [[2.854, 1.74, 5.811], [9.235, 9.93, 9.466], [6.834, 9.768, 10.857], [8.309, 3.077, 7.637], [8.096, 7.57, 8.762], [3.184, 1.937, 2.736], [1.847, 4.113, 10.539], [5.94, 8.224, 4.694], [5.225, 2.792, 7.566], [0.008, 2.079, 1.007], [1.383, 10.143, 5.994], [7.894, 3.042, 1.084], [0.503, 6.863, 2.196], [7.68, 5.987, 6.302], [7.066, 5.391, 3.607], [6.896, 0.987, 5.892], [3.04, 7.604, 4.54], [10.921, 8.008, 4.692], [8.452, 0.144, 1.678], [10.235, 5.016, 4.208], [5.484, 1.088, 0.951], [3.973, 4.453, 4.898]], "N": [[8.668, 4.57, 0.498], [0.314, 5.15, 2.768], [10.352, 8.445, 9.329], [8.489, 7.128, 10.554]], "O": [[2.961, 10.916, 6.306], [9.789, 2.238, 6.854], [6.548, 6.618, 5.041], [5.611, 4.318, 4.175], [0.96, 9.69, 7.565], [0.899, 0.771, 0.318], [4.349, 8.689, 5.519], [9.048, 10.595, 3.215], [7.255, 9.286, 4.69], [6.694, 10.874, 1.524], [0.765, 7.049, 7.529], [2.917, 3.82, 3.559], [7.815, 4.364, 6.693], [7.126, 6.401, 1.969], [4.158, 3.025, 6.052], [9.637, 0.092, 8.233], [2.242, 5.429, 9.548], [2.737, 1.209, 4.184], [9.009, 3.289, 9.192], [2.94, 10.973, 9.807], [5.374, 4.322, 8.323], [8.653, 10.312, 0.109], [4.451, 1.443, 8.299], [2.42, 4.851, 1.247], [8.52, 0.206, 5.822], [6.027, 8.327, 0.55], [1.361, 2.61, 2.117], [3.171, 7.23, 0.26], [10.364, 5.646, 9.558], [4.422, 6.734, 8.964], [5.213, 8.134, 3.124], [9.088, 6.775, 7.24], [3.533, 1.013, 1.164], [8.584, 5.445, 4.421], [1.534, 2.536, 6.644], [5.516, 0.003, 5.901], [6.9, 1.903, 4.458], [0.122, 3.542, 10.863], [6.306, 5.62, 10.453], [0.309, 7.064, 0.522], [6.529, 2.333, 0.368], [5.01, 2.168, 2.626], [1.624, 8.646, 4.985], [5.493, 10.92, 10.318], [4.734, 6.073, 1.844], [9.251, 1.805, 1.373], [3.469, 6.065, 5.132], [2.375, 7.088, 2.754], [2.209, 8.156, 9.198], [6.887, 2.027, 7.314], [10.545, 7.938, 3.061], [2.599, 2.602, 10.351], [10.822, 3.492, 4.8], [4.558, 9.788, 8.049], [9.787, 9.061, 5.415], [10.818, 4.544, 7.204], [0.147, 0.358, 5.763], [10.84, 6.33, 5.342], [7.297, 3.712, 2.644], [6.795, 6.584, 7.989], [7.589, 9.239, 9.105]], "Si": [[0.821, 8.404, 8.437], [4.368, 10.073, 6.469], [10.175, 7.105, 10.378], [7.662, 5.908, 0.345], [2.985, 6.846, 9.671], [9.739, 4.281, 10.198], [2.425, 1.081, 10.869], [3.19, 6.321, 1.544], [4.395, 0.056, 9.098], [9.891, 0.567, 6.747], [1.595, 4.149, 2.63], [10.595, 6.125, 6.971], [5.738, 7.4, 1.793], [0.125, 3.189, 6.33], [5.699, 5.751, 8.93], [6.16, 2.896, 3.501], [8.696, 9.938, 4.621]]}}, "structure_relaxed_by_dft": {"cubic_cell_side_angstrom": 10.964, "positions_angstrom": {"Al": [[2.858, 1.734, 5.808], [9.223, 9.923, 9.452], [6.827, 9.761, 10.834], [8.3, 3.059, 7.642], [8.093, 7.561, 8.735], [3.164, 1.93, 2.729], [1.847, 4.105, 10.529], [5.918, 8.205, 4.691], [5.217, 2.787, 7.555], [0.004, 2.072, 1.01], [1.387, 10.139, 5.962], [7.877, 3.043, 1.082], [0.507, 6.862, 2.182], [7.679, 5.97, 6.273], [7.046, 5.385, 3.603], [6.886, 0.992, 5.879], [3.026, 7.597, 4.54], [10.902, 7.994, 4.678], [8.441, 0.146, 1.678], [10.213, 5.007, 4.2], [5.464, 1.084, 0.955], [3.957, 4.449, 4.904]], "N": [[8.662, 4.572, 0.505], [0.296, 5.147, 2.753], [10.335, 8.436, 9.306], [8.476, 7.129, 10.536]], "O": [[2.961, 10.901, 6.299], [9.773, 2.237, 6.841], [6.524, 6.598, 5.032], [5.587, 4.32, 4.166], [0.972, 9.681, 7.534], [0.882, 0.758, 0.313], [4.33, 8.673, 5.504], [9.034, 10.565, 3.21], [7.25, 9.244, 4.7], [6.682, 10.857, 1.526], [0.777, 7.044, 7.512], [2.901, 3.82, 3.564], [7.806, 4.359, 6.721], [7.119, 6.394, 1.971], [4.163, 3.014, 6.039], [9.622, 0.092, 8.209], [2.244, 5.418, 9.534], [2.728, 1.202, 4.182], [9.012, 3.254, 9.194], [2.925, 10.934, 9.785], [5.356, 4.31, 8.316], [8.643, 10.306, 0.109], [4.44, 1.433, 8.277], [2.414, 4.836, 1.244], [8.505, 0.208, 5.804], [6.023, 8.319, 0.544], [1.355, 2.6, 2.118], [3.186, 7.211, 0.263], [10.341, 5.637, 9.531], [4.42, 6.732, 8.938], [5.201, 8.129, 3.116], [9.075, 6.774, 7.219], [3.518, 1.01, 1.158], [8.559, 5.43, 4.443], [1.541, 2.537, 6.636], [5.517, 10.961, 5.884], [6.889, 1.91, 4.449], [0.127, 3.535, 10.855], [6.294, 5.611, 10.438], [0.329, 7.041, 0.505], [6.509, 2.333, 0.373], [4.988, 2.164, 2.622], [1.614, 8.638, 4.968], [5.482, 10.904, 10.301], [4.736, 6.052, 1.849], [9.231, 1.81, 1.384], [3.441, 6.057, 5.141], [2.37, 7.07, 2.756], [2.205, 8.151, 9.195], [6.877, 2.018, 7.311], [10.514, 7.926, 3.048], [2.584, 2.588, 10.323], [10.798, 3.481, 4.784], [4.558, 9.756, 8.034], [9.781, 9.046, 5.421], [10.8, 4.538, 7.189], [0.151, 0.368, 5.729], [10.827, 6.319, 5.324], [7.276, 3.72, 2.636], [6.791, 6.573, 7.973], [7.579, 9.229, 9.09]], "Si": [[0.826, 8.403, 8.418], [4.363, 10.054, 6.455], [10.16, 7.099, 10.358], [7.654, 5.907, 0.346], [2.984, 6.838, 9.654], [9.728, 4.273, 10.187], [2.411, 1.067, 10.844], [3.191, 6.3, 1.548], [4.385, 0.045, 9.081], [9.879, 0.566, 6.722], [1.58, 4.144, 2.633], [10.585, 6.121, 6.958], [5.731, 7.391, 1.786], [0.126, 3.182, 6.317], [5.695, 5.745, 8.911], [6.138, 2.9, 3.491], [8.684, 9.912, 4.62]]}}, "run_times": ["melt and quench on the learned potential PET-MAD-S 1.6, 6 runs (99 to 104 atoms): 7,031 to 8,059 s each on 4 vCPUs (AMD EPYC).", "r²SCAN+rVV10 relaxation in VASP, 6 runs (99 to 104 atoms): 172 to 389 s each on 16 vCPUs (AMD EPYC, Intel Xeon).", "r²SCAN response to a field in VASP, 4 runs (99 to 104 atoms): 761 to 1,261 s each on 16 vCPUs (AMD EPYC, Intel Xeon).", "r²SCAN+rVV10 force constants in VASP, 4 runs (99 to 104 atoms): 368 to 844 s each on 16 vCPUs (AMD EPYC, Intel Xeon).", "r²SCAN+rVV10 elastic constants in VASP, 6 runs (99 to 104 atoms): 587 to 1,100 s each on 16 vCPUs (AMD EPYC, Intel Xeon).", "HSE06 levels in VASP, 4 runs (99 to 104 atoms): 102 to 141 s each on 16 vCPUs (AMD EPYC, Intel Xeon).", "r²SCAN optical spectrum in VASP, 4 runs (99 to 104 atoms): 335 to 891 s each on 16 vCPUs (AMD EPYC, Intel Xeon).", "r²SCAN response to a field in VASP (again, by damped steps, as the Born charges had missed their sum rule) (102 atoms): 1,218 s on 16 vCPUs (AMD EPYC)."]}